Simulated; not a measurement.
{"formula": "SrCO3", "space_group": "P2_1/m", "property": "relaxed structure and formation energy", "method": {"name": "r²SCAN", "program": "dft", "known_error": "On oxides and halides in our tests, it missed measured formation enthalpies by 0.07 eV per atom and volumes by 1% on average. Its competing phases and elements may have used any of our builds. Put on one zero, their energies agreed within 0.13 meV per atom in nine of ten, but about one magnetic run in fifty ended in another state."}, "notes": ["The hull is built from a list of measured and predicted phases of these elements, in the same method. Most of those were relaxed by a learned potential and then loosely by DFT, which in a few left the potential's cell as it was.", "A label such as O1 counts that element's sites, in the structure's order.", "The gap in r²SCAN is typically 20 to 30% too narrow, by our tests."], "values": {"formation_energy_eV_per_atom": -2.446, "energy_above_hull_meV_per_atom": 18, "cohesive_energy_eV_per_atom": 6.03, "band_gap_eV": 5.24, "gap_is_direct": false, "least_direct_gap_eV": 5.38, "density_g_per_cm3": 3.68, "volume_Å3_per_atom": 13.31, "magnetic_order": "none", "dimensions_of_bonding": 3, "is_polar": false, "nearest_neighbours_Å": {"C–O": 1.29, "Sr–O": 2.51}, "neighbours": {"Sr": "9 O at 2.51 to 2.76 Å", "C": "3 O at 1.29 Å", "O1": "1 C at 1.29 Å and 3 Sr (1 at 2.51 and 2 at 2.76 Å)", "O2": "1 C at 1.29 Å and 3 Sr (1 at 2.55, 1 at 2.64 and 1 at 2.73 Å)"}, "shortest_distances_of_other_pairs_Å": {"Sr–C": 2.98}, "lowest_mixture_of_other_formulas": [{"formula": "CO2", "space_group": "Pa-3", "share_of_atoms": 0.6, "formation_energy_eV_per_atom": -1.365, "structure_is_from": "the Materials Project"}, {"formula": "SrO", "space_group": "Fm-3m", "share_of_atoms": 0.4, "formation_energy_eV_per_atom": -2.976, "structure_is_from": "the Materials Project"}], "energy_above_that_mixture_meV_per_atom": -436}, "measured": ["Measured on SrCO3 (strontianite, Pnma): density 3.785 g/cm³ (X-ray density from cell).", "Measured on SrCO3 (strontianite, Pnma): density 3.7 g/cm³ (298 K).", "Measured on SrCO3 (Pnma): density 3.7 g/cm³ (288 to 298 K).", "Measured on SrCO3 (strontianite, Pnma): formation enthalpy -1218 kJ/mol (298 K).", "Measured on SrCO3 (Pnma): formation enthalpy -1220.1 kJ/mol, or -2.5291 eV/atom (298 K).", "Measured on SrCO3 (Pnma): volume 12.95 Å³/atom (diffraction).", "Measured on SrCO3 (Pnma): volume 12.76 Å³/atom (diffraction)."], "structure": {"cell": {"a": 4.298, "b": 5.081, "c": 6.419, "beta": 108.22}, "sites": [["Sr", "2e", 0.1082, 0.25, 0.2723], ["C", "2e", 0.5014, 0.25, 0.746], ["O", "2e", 0.8029, 0.25, 0.8683], ["O", "4f", 0.3554, 0.0307, 0.6786]], "relaxed_in": "r²SCAN", "before_relaxation": {"source": "a calculated one from the Open Quantum Materials Database", "space_group": "P2_1/c", "cell": {"a": 6.192, "b": 5.099, "c": 8.375, "beta": 105.26}, "sites": [["Sr", "4e", 0.231, 0.2495, 0.1881], ["C", "4e", 0.2498, 0.7443, 0.9934], ["O", "4e", 0.1714, 0.5301, 0.9164], ["O", "4e", 0.1867, 0.5308, 0.4255], ["O", "4e", 0.3765, 0.7327, 0.1431]]}}, "notes_on_the_results": {"notes": ["DFT reaches this structure both by itself and after a learned potential has taken the relaxation's first steps. No distortion of lower symmetry was looked for, except any that an order of spins or orbitals brings, so the crystal may be unstable against one.", "The crystal's relaxation began in space group P2_1/c with 20 atoms in the primitive cell, and ended within 0.03 Å of the higher symmetry of space group P2_1/m.", "Through its 9 O, Sr shares edges with 8 Sr and 3 C, and corners with 2 Sr and 3 C. Through its 3 O, C shares edges with 3 Sr, and corners with 3 Sr.", "The formation energy is relative to fcc Sr (ferromagnetic in r²SCAN, unlike the real metal; the moments lower that metal by about 8 meV per Sr atom), graphite and O₂ molecules.", "The crystal lies 18 meV per atom above another structure of this formula, a measured one (COD 9008198) in space group Pnma. That structure has a formation energy of −2.464 eV per atom and 12.9 Å³ per atom, and is listed with 20 atoms in its primitive cell. On its own mesh of k-points, that structure's gap is 5.1 eV in r²SCAN.", "No moments survive from a start with parallel spins.", "The band gap is indirect, from the zone-boundary point k = (0.5, 0, 0) to a point near k = (0.33, 0, −0.38). The least direct gap lies at a point near k = (0.32, 0, −0.45). Here k is in the reciprocal axes of the conventional cell."]}, "run_times": {"relaxation_and_ground_state": ["The learned potential PET-MAD, first guess at the structure, which DFT may not use (20 atoms): 20 s on 4 vCPUs (AMD EPYC).", "r²SCAN single point, 4 runs: from 8 s (10 atoms, 270 k-points) to 15 s (20 atoms, 36 k-points, spin-polarised) on 4 vCPUs (AMD EPYC), summing to 51 s.", "r²SCAN relaxation, 2 runs (20 atoms): 12 s (36 k-points, 8 steps) and 14 s (150 k-points, 2 steps) on 16 vCPUs (AMD EPYC).", "r²SCAN relaxation, 2 runs: 8 s (10 atoms, 72 k-points, 2 steps) and 16 s (20 atoms, 24 k-points, 6 steps) on 4 vCPUs (AMD EPYC).", "r²SCAN single point with band energies (10 atoms, 72 k-points, bands at 162 k-points): 5 s on 16 vCPUs (AMD EPYC).", "r²SCAN single point with band energies, 2 runs (10 atoms, 72 k-points): 6 s (bands at 17 k-points) and 10 s (bands at 48 k-points) on 4 vCPUs (AMD EPYC).", "Together these used 16 vCPU-minutes."]}}